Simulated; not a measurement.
{"material": "NiP", "space_group": "Pbca (61)", "method": "Plane-wave PAW DFT in our DFT code, on a perfect, fully ordered crystal, which may really be disordered, or stable only at another pressure or temperature. The main method, r²SCAN, relaxed it at 0 K within its space group, and searched its primitive cell for a lower electronic or magnetic state. Its Fermi surface is in r²SCAN, PBEsol, LAK (the meta-GGA of Lebeda, Aschebrock and Kümmel) and HSE06, all from that structure and any moments, with no further search. Spin–orbit coupling is left out unless it's named. The interpolated bands were cut into sheets at a row of energies, for a thermal mean at 295 K, and Chambers's formula was summed over the electrons' semiclassical orbits on them, without magnetic breakdown. Except in any section on phonons, the scattering isn't calculated. Every state is assumed to have either the same mean free path λ or the same relaxation time, whose size then cancels from the weak-field Hall coefficient.", "definitions": "The Hall tensor R is that of E = (R B) × J, and is negative for electrons. Its mean is a third of its trace. The Hall density is 1/|eR|, from that mean, and counts the carriers only for a single round pocket. ρλ is the resistivity times an equal path, and its mean is that of the mean conductivity. The Hall mobility is the size of the mean R over the mean resistivity, so in an anisotropic metal it mixes directions. It's left out where the anisotropy is extreme, or puts it above the mobility for every choice of axes. The ballistic conductance is per area of the named plane. x lies along a, y in the plane of a and b, and z at right angles to both.", "tests": "Our tests, as shares of a Hall tensor's largest component (or of 0.5e-10 m³/C, if that is more), for assumed scattering: in the main method, finer meshes and sheets moved about 4,000 metals' tensors at 0 K by a median 0.3%, about one in 100 by over 10%, and the worst by 56%. Our own sum over the triangles stands in for the orbits where the usual sheets failed, where ρλ differs over tenfold between directions, or where the tensors at 0 and 295 K lie very far apart. In PBEsol, VASP with BoltzTraP2 repeated 131 cells of up to 8 atoms within a median 2.5% for equal paths and 5% for equal times, though a tenth were over about 20% off, and the worst 73%. The finer settings moved the mean transverse magnetoresistance at 100 T nm by a median 0.3% of itself and up to 20%, where it's over 0.001%. HSE06's k-mesh is twice as coarse as the others', and neither it nor the phonons' meshes were tested.", "lab_check": "Our Hall coefficients missed their lab check, which was fixed beforehand for equal paths. In 15 nonmagnetic compounds at room temperature, two of them silicides and none an aluminide, the main method's differed from the measured ones by a median 59%, with one sign wrong, and 5 of 14 elements' signs were wrong too. For equal times the compounds' differed by 57%, with no sign wrong. With the phonons' own scattering they differed by 39%, with no sign wrong, in the 14 that gave a value. Most of the measurements are of films or were read off figures, and three doubtful ones were left out. Other studies of three of our worst misses, which we looked for only afterwards, differ from those used by up to tenfold and lie nearer to ours, so these figures may overstate our errors up to twofold.", "series": ["The Ni–P system: Hall coefficients"], "doubts": ["Some of these results are doubtful; see the notes after them."], "with_the_phonons'_scattering": "Its phonons weren't calculated, so its stability is unchecked too.", "Hall_coefficient_at_295_K_for_assumed_scattering_1e-10_m3_C": {"r²SCAN": {"equal_mean_free_paths": {"field along a": 7.88, "field along b": 1.21, "field along c": -7.71, "mean": 0.46}, "equal_relaxation_times": {"field along a": 5.88, "field along b": 0.23, "field along c": -11.3, "mean": -1.72}}, "PBEsol": {"equal_mean_free_paths": {"field along a": 5.51, "field along b": -0.509, "field along c": -4.25, "mean": 0.25}, "equal_relaxation_times": {"field along a": 4.15, "field along b": -0.115, "field along c": -8.71, "mean": -1.56}}, "LAK": {"equal_mean_free_paths": {"field along a": 8.67, "field along b": 1.67, "field along c": -9.93, "mean": 0.135}, "equal_relaxation_times": {"field along a": 7.61, "field along b": -0.315, "field along c": -12.8, "mean": -1.83}}, "HSE06": {"equal_mean_free_paths": {"field along a": 5.97, "field along b": -1.76, "field along c": -9.93, "mean": -1.91}, "equal_relaxation_times": {"field along a": 6.79, "field along b": -1.79, "field along c": -12.0, "mean": -2.35}}}, "its_mean_for_equal_paths": {"sign": "The methods disagree on its sign.", "range_across_methods_1e-10_m3_C": 2.37, "as_percent_of_their_mean_size": 340.0, "equal_times_give_the_opposite_sign_in": ["r²SCAN", "PBEsol", "LAK"]}, "from_that_mean": {"HSE06": {"sign": "as of electrons", "Hall_density_1e22_per_cm3": 3.28, "Hall_density_per_atom": 0.41, "Hall_mobility_for_each_nm_of_path_cm2_V_s": 0.589}}, "by_band_in_r²SCAN_for_equal_paths": {"about": "The bands near the Fermi level, upwards in energy, but for those with next to no part. Two that a screw axis sticks together on a face of the zone count as one.", "bands": [{"percent_of_the_conductivity": 0.1, "part_of_the_mean_Hall_coefficient_1e-10_m3_C": 0.089}, {"percent_of_the_conductivity": 50.5, "part_of_the_mean_Hall_coefficient_1e-10_m3_C": 10.0}, {"percent_of_the_conductivity": 49.4, "part_of_the_mean_Hall_coefficient_1e-10_m3_C": -9.68}]}, "magnetoresistance": {"about": "The rise of the resistivity in a field, in % and to no finer than 0.001, for equal paths. It depends only on the field times the path. A mean is over fields and currents along x, y and z. These values have no lab check.", "transverse_mean": {"r²SCAN": {"100 T nm": 1.5, "1000 T nm": 65.0}, "PBEsol": {"100 T nm": 1.8, "1000 T nm": 68.0}, "LAK": {"100 T nm": 1.4, "1000 T nm": 63.0}, "HSE06": {"100 T nm": 1.3, "1000 T nm": 62.0}}, "longitudinal_mean": {"r²SCAN": {"100 T nm": 0.46, "1000 T nm": 9.7}, "PBEsol": {"100 T nm": 0.57, "1000 T nm": 12.0}, "LAK": {"100 T nm": 0.38, "1000 T nm": 8.0}, "HSE06": {"100 T nm": 0.33, "1000 T nm": 7.5}}, "in_r²SCAN_at_100_T_nm": {"field along x": {"current along x": 0.45, "current along y": 1.2, "current along z": 1.9}, "field along y": {"current along x": 1.6, "current along y": 0.31, "current along z": 1.2}, "field along z": {"current along x": 2.0, "current along y": 1.4, "current along z": 0.61}}}, "Fermi_surface": {"r²SCAN": {"rho_lambda_1e-16_ohm_m2": {"along a": 28.8, "along b": 23.2, "along c": 28.1, "mean": 26.4}, "mean_speed_1e5_m_s": 3.53, "ballistic_conductance_1e15_S_m2": {"(001)": 0.269, "(100)": 0.263, "(010)": 0.304, "(110)": 0.28, "(101)": 0.273, "(011)": 0.285, "(111)": 0.283}}, "PBEsol": {"rho_lambda_1e-16_ohm_m2": {"along a": 26.1, "along b": 20.5, "along c": 26.0, "mean": 23.9}, "mean_speed_1e5_m_s": 3.42, "ballistic_conductance_1e15_S_m2": {"(001)": 0.294, "(100)": 0.292, "(010)": 0.34, "(110)": 0.313, "(101)": 0.299, "(011)": 0.315, "(111)": 0.312}}, "LAK": {"rho_lambda_1e-16_ohm_m2": {"along a": 30.6, "along b": 25.6, "along c": 31.9, "mean": 29.1}, "mean_speed_1e5_m_s": 3.48, "ballistic_conductance_1e15_S_m2": {"(001)": 0.239, "(100)": 0.245, "(010)": 0.275, "(110)": 0.257, "(101)": 0.249, "(011)": 0.256, "(111)": 0.257}}, "HSE06": {"rho_lambda_1e-16_ohm_m2": {"along a": 33.2, "along b": 26.9, "along c": 39.3, "mean": 32.3}, "mean_speed_1e5_m_s": 4.73, "ballistic_conductance_1e15_S_m2": {"(001)": 0.203, "(100)": 0.227, "(010)": 0.256, "(110)": 0.237, "(101)": 0.22, "(011)": 0.229, "(111)": 0.231}}}, "at_0_K": {"Hall_coefficient_1e-10_m3_C": {"r²SCAN": {"equal_mean_free_paths": {"field along a": 8.67, "field along b": 3.81, "field along c": -8.69, "mean": 1.27}, "equal_relaxation_times": {"field along a": 6.45, "field along b": 0.997, "field along c": -12.1, "mean": -1.55}}}, "largest_change_of_a_component_with_finer_meshes_and_sheets_in_r²SCAN": {"equal_mean_free_paths": {"1e-10_m3_C": 0.014, "percent_of_the_largest_component": 0.2}, "equal_relaxation_times": {"1e-10_m3_C": 0.013, "percent_of_the_largest_component": 0.1}}}, "copper_calculated_likewise": {"Hall_coefficient_at_295_K_1e-10_m3_C": {"with_the_phonons'_scattering": {"r²SCAN": -0.399, "PBEsol": -0.389, "RPBE": -0.477}, "equal_mean_free_paths": {"r²SCAN": -0.357, "PBEsol": -0.358, "LAK": -0.35, "HSE06": -0.375}, "equal_relaxation_times": {"r²SCAN": -0.452, "PBEsol": -0.453, "LAK": -0.444, "HSE06": -0.472}}, "transverse_magnetoresistance_at_100_T_nm_percent": {"r²SCAN": 0.027, "PBEsol": 0.027, "LAK": 0.027, "HSE06": 0.028}}, "structure_in_r²SCAN": {"conventional_cell": {"lengths_A": [4.8529, 6.8718, 5.9986], "angles_deg": [90.0, 90.0, 90.0]}, "primitive_vectors_A": [[4.8529, 0.0, 0.0], [0.0, 6.8718, 0.0], [0.0, 0.0, 5.9986]], "fractional_sites": [["Ni", 0.0153, 0.102, 0.1933], ["Ni", 0.4847, 0.898, 0.6933], ["Ni", 0.9847, 0.602, 0.3067], ["Ni", 0.5153, 0.398, 0.8067], ["Ni", 0.9847, 0.898, 0.8067], ["Ni", 0.5153, 0.102, 0.3067], ["Ni", 0.0153, 0.398, 0.6933], ["Ni", 0.4847, 0.602, 0.1933], ["P", 0.1741, 0.1122, 0.5565], ["P", 0.3259, 0.8878, 0.0565], ["P", 0.8259, 0.6122, 0.9435], ["P", 0.6741, 0.3878, 0.4435], ["P", 0.8259, 0.8878, 0.4435], ["P", 0.6741, 0.1122, 0.9435], ["P", 0.1741, 0.3878, 0.0565], ["P", 0.3259, 0.6122, 0.5565]]}, "notes_on_the_results": {"doubts": ["The mean Hall coefficient's sign depends on the scattering: r²SCAN's for equal paths is the opposite of that for equal times, and so may be wrong.", "In r²SCAN its bands' parts of the mean Hall coefficient for equal paths nearly cancel, so unequal scattering could change even its sign."]}, "run_times": ["r²SCAN relaxation of the crystal, with a search for lower electronic states, in our DFT code (16 atoms): 140 s on 32 vCPUs (AMD EPYC).", "r²SCAN Fermi sheets at 295 K, with their orbits in a magnetic field, in our DFT code (16 atoms): 247 s on 16 vCPUs (Intel Xeon).", "r²SCAN Fermi sheets at 0 K, with their orbits in a magnetic field, in our DFT code, 2 runs (16 atoms): 33 to 131 s each on 16 vCPUs (AMD EPYC, AMD EPYC 9755).", "PBEsol Fermi sheets at 295 K, with their orbits in a magnetic field, in our DFT code (16 atoms): 405 s on 16 vCPUs (AMD EPYC 9755).", "LAK Fermi sheets at 295 K, with their orbits in a magnetic field, in our DFT code (16 atoms): 224 s on 16 vCPUs (Intel Xeon).", "HSE06 Fermi sheets at 295 K, with their orbits in a magnetic field, in our DFT code (16 atoms): 147 s on 16 vCPUs (AMD EPYC)."]}